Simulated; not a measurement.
{"formula": "Sc2Fe6Ge3", "space_group": "P-62m", "property": "orbital make-up of the electronic states", "method": {"name": "r²SCAN, with Löwdin's projections of the states", "program": "our DFT code", "known_error": "In our tests on 61 crystals, our DFT code and VASP agreed within 0.05 eV on a centre and 1 point on a share nine times in ten, but another choice of orbitals often changes a share by 10 to 60% of itself, and typically moves a centre by 0.1 eV, or by 0.3 for an early metal's d and 0.7 for a metal's p."}, "notes": ["Our DFT code projects the states on free atoms' orbitals, made orthogonal by Löwdin's method, and our own script averages over energy, so counts and shares are approximate.", "A shell's centre is the mean energy of the middle 80% of its filled states, over all its element's atoms, and its marks are the means around their 10% and 90% points. Its count includes its share of the bonds, so a formally empty shell has one too.", "Energies are from the Fermi level, and states are counted down to −12 eV, or −17 for Sc 3d, Ge 4s and Ge 4p. A shell may have gaps between its marks, so its centre is a mean and needn't be a level. Weight in a distant band can pull a mark far out, and the centre too.", "Densities of states are of both spins, and are converged to about 5%, except beside narrow peaks and in dips. Those at the Fermi level are averaged over about 0.1 eV, so beside a steep edge they take in its tail.", "The rest of the states lies in shells that aren't named, such as most elements' outer s, or in no orbital, as between the atoms. Most metals' empty p shells aren't projected on, so their neighbours' counts and shares take in part of that weight.", "The d shell of Sc is wide enough to take in part of the neighbours' states, so its weight in the filled states and at the Fermi level can be too high.", "The remaining notes are on the crystal's structure and ground state.", "r²SCAN puts the magnetic metals Cr, Fe and Co too low in energy beside many of their compounds, so one that has been made can seem unstable, most of all where that element is among its competing phases.", "r²SCAN can give a metal moments that are too large, or that the real one lacks, and can choose the wrong order."], "caution": "The crystal's structure or ground state is in some doubt; see the notes after the results.", "structure": {"cell": {"a": 6.925, "c": 3.96}, "sites": [["Sc", "2c", "1/3", "2/3", 0], ["Fe", "3f", 0.196, 0, 0], ["Fe", "3g", 0.7598, 0, 0.5], ["Ge", "3g", 0.4104, 0, 0.5]], "relaxed_in": "r²SCAN", "starting_structure": "a calculated one from the Alexandria database"}, "values": {"filled_shells": {"Sc 3d": {"electrons_per_atom": 1.9, "centre_eV": -2.05, "lower_mark_eV": -6.3, "upper_mark_eV": -0.3}, "Fe 3d": {"electrons_per_atom": 6.8, "centre_eV": -2.52, "lower_mark_eV": -4.4, "upper_mark_eV": -0.8}, "Ge 4s": {"electrons_per_atom": 1.5, "centre_eV": -9.24, "lower_mark_eV": -10.5, "upper_mark_eV": -4.7}, "Ge 4p": {"electrons_per_atom": 3.3, "centre_eV": -3.32, "lower_mark_eV": -5.5, "upper_mark_eV": -0.9}}, "states_at_the_fermi_level_per_eV_per_atom": 0.58, "mean_states_per_eV_per_atom_in_ranges_from_the_fermi_level": {"−1.5 to 0 eV": 0.94, "−0.3 to 0 eV": 0.68, "0 to 0.3 eV": 0.45, "0 to 1.5 eV": 0.64}, "shares_at_the_fermi_level_percent": {"Fe 3d": 56, "Sc 3d": 21, "Ge 4p": 13, "Ge 4s": 1, "the rest": 8}, "states_at_the_fermi_level_per_eV_per_atom_of_its_element": {"Sc 3d": 0.67, "Fe 3d": 0.6, "Ge 4s": 0.017, "Ge 4p": 0.28}}, "ground_state": {"method": "r²SCAN", "program": "our DFT code", "energy_above_hull_meV_per_atom": 120, "magnetic_order": "antiferromagnetic"}, "notes_on_the_results": {"notes": ["Within 1.5 eV of the Fermi level the density of states, per eV and atom and averaged over about 0.1 eV, is highest (1.36) at −1.05 eV. Within 1.5 eV of the Fermi level it is lowest (0.41) at +0.20 eV.", "The remaining notes are on the crystal's structure and ground state.", "In its magnetic order, a distortion strains the crystal by up to 0.5% and shifts atoms by up to 0.05 Å, which is averaged out in the structure that is given."]}, "run_times": {"this_property": ["Our DFT code, r²SCAN single point with density of states (22 atoms, 135 k-points, 1,020-point k-mesh for the density of states, spin-polarised): 4.1 min on 16 vCPUs (AMD EPYC)."]}}